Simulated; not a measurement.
{"formula": "Ag2Ga2TeSe3", "space_group": "C2", "property": "Seebeck coefficient against doping and temperature", "of": {"carriers": "holes"}, "method": {"name": "Boltzmann equation at a constant relaxation time, on HSE06's bands with spin–orbit coupling, as our own script fitted them to its levels and r²SCAN's", "program": "The DFT code and BoltzTraP2 26.3.1", "known_error": "In our tests on 16 doped crystals with gaps under 1 eV in r²SCAN, it missed 66 measured coefficients by 20 μV/K in the median, and nine in ten by under 70."}, "notes": ["BoltzTraP2 interpolated the bands from 356 k-points that symmetry leaves distinct, and misses further points near the edges by about 2 meV.", "Each mass is that of one parabolic band with as many holes and the same conductivity or Seebeck coefficient.", "The values without an axis are for grains of all orientations side by side. In so low a symmetry the axes are the conductivity's principal ones, which are found anew at each doping and temperature.", "While one sign of carrier conducts, the coefficient depends on how the relaxation time changes with energy, and not on its length. The second set of values has scattering in proportion to the density of states, which in doped crystals missed measurements by more, nearly always falling short, and sometimes had the wrong sign.", "Doping only moves the Fermi level in the static crystal's bands, which is crude at 10²¹ per cm³. Phonon drag and polarons are left out, and whether the crystal can be so doped or so heated isn't calculated.", "The remaining notes are on the crystal's structure and ground state.", "r²SCAN+rVV10 puts Cu's and Ag's filled d levels too high, so such a compound's gap is typically 0.6 to 1.1 eV too narrow, and can close."], "structure": {"cell": {"a": 12.629, "b": 6.01, "c": 6.144, "beta": 117.71}, "sites": [["Ag", "4c", 0.1343, 0, 0.8754], ["Ga", "4c", 0.1276, 0.4748, 0.3867], ["Te", "2a", 0, 0.7146, 0], ["Se", "2b", 0, 0.2561, 0.5], ["Se", "4c", 0.251, 0.2306, 0.286]], "relaxed_in": "r²SCAN+rVV10", "starting_structure": "a calculated one from the Materials Project"}, "values": {"net_doping_per_cm3": [1e+18, 1e+19, 1e+20, 1e+21], "seebeck_coefficient_microvolt_per_K": {"300 K": [402, 221, 106, 49], "600 K": [554, 361, 198, 89], "900 K": [647, 450, 266, 120]}, "seebeck_coefficient_with_scattering_by_density_of_states_microvolt_per_K": {"300 K": [311, 130, 28, -2], "600 K": [432, 240, 82, 5], "900 K": [511, 321, 141, 23]}, "seebeck_coefficient_by_axis_microvolt_per_K": {"best conducting": {"300 K": [377, 196, 91, 42], "600 K": [527, 335, 180, 102], "900 K": [627, 431, 251, 132]}, "second": {"300 K": [426, 244, 117, 60], "600 K": [572, 378, 205, 79], "900 K": [652, 455, 267, 112]}, "third": {"300 K": [432, 247, 113, 45], "600 K": [577, 383, 213, 84], "900 K": [666, 470, 283, 116]}}, "conductivity_over_relaxation_time_1e18_per_ohm_m_s": {"300 K": [0.06, 0.56, 4.2, 29], "600 K": [0.043, 0.43, 3.7, 26], "900 K": [0.033, 0.33, 3.1, 22]}, "conductivity_over_relaxation_time_by_axis_1e18_per_ohm_m_s": {"best conducting": {"300 K": [0.094, 0.83, 4.9, 30], "600 K": [0.054, 0.52, 4.2, 27], "900 K": [0.037, 0.36, 3.3, 23]}, "second": {"300 K": [0.047, 0.46, 4.3, 29], "600 K": [0.041, 0.4, 3.8, 26], "900 K": [0.033, 0.32, 3.1, 22]}, "third": {"300 K": [0.039, 0.39, 3.5, 27], "600 K": [0.035, 0.35, 3.3, 25], "900 K": [0.029, 0.29, 2.8, 21]}}, "undoped_seebeck_coefficient_microvolt_per_K": {"900 K": -527}, "undoped_seebeck_coefficient_with_scattering_by_density_of_states_microvolt_per_K": {"900 K": -727}, "undoped_seebeck_coefficient_by_axis_microvolt_per_K": {"best conducting": {"900 K": -519}, "second": {"900 K": -529}, "third": {"900 K": -534}}, "undoped_conductivity_over_relaxation_time_1e18_per_ohm_m_s": {"900 K": 0.0013}, "undoped_conductivity_over_relaxation_time_by_axis_1e18_per_ohm_m_s": {"best conducting": {"900 K": 0.0014}, "second": {"900 K": 0.0013}, "third": {"900 K": 0.0013}}, "undoped_carriers_of_each_sign_per_cm3": {"900 K": 5900000000000000.0}, "fermi_level_below_the_valence_band_top_eV": {"300 K": [-0.05, 0.01, 0.12, 0.31], "600 K": [-0.18, -0.06, 0.08, 0.29], "900 K": [-0.36, -0.18, 0.01, 0.25]}, "conductivity_mass_in_electron_masses": {"300 K": [0.47, 0.5, 0.66, 0.98], "600 K": [0.65, 0.66, 0.75, 1.1], "900 K": [0.85, 0.86, 0.92, 1.3]}, "seebeck_mass_in_electron_masses": {"300 K": [0.49, 0.53, 0.83, 1.6], "600 K": [0.8, 0.83, 1.0, 1.6], "900 K": [1.1, 1.1, 1.2, 1.5]}, "highest_power_factor_over_relaxation_time_1e10_W_per_m_K2_s": {"300 K": 6.9, "600 K": 21, "900 K": 33}, "doping_at_that_power_factor_per_cm3": {"300 K": 8e+20, "600 K": 7e+20, "900 K": 7e+20}, "seebeck_coefficient_at_that_power_factor_microvolt_per_K": {"300 K": 53, "600 K": 106, "900 K": 144}, "with_a_coefficient_of_at_least_100_microvolt_per_K": {"highest_power_factor_over_relaxation_time_1e10_W_per_m_K2_s": {"300 K": 4.9}, "doping_at_that_power_factor_per_cm3": {"300 K": 1e+20}, "seebeck_coefficient_at_that_power_factor_microvolt_per_K": {"300 K": 101}}, "gap_of_these_bands_eV": 1.29}, "ground_state": {"method": "r²SCAN+rVV10", "program": "dft", "energy_above_hull_meV_per_atom": 12, "magnetic_order": "none"}, "notes_on_the_results": {"notes": ["The bands are r²SCAN's, corrected by a fit to HSE06's own levels at 38 k-points. Near the edges the fit misses a point that is left out of it by about 3 meV, on average.", "The bands have a gap of 1.29 eV, against a gap of 0.78 eV in r²SCAN with spin–orbit coupling.", "Within 0.3 eV of their top, the valence bands have maxima at Γ (one valley) and at Γ (one valley, 0.19 eV lower).", "The undoped values hang on the gap, and the coefficient above all on the assumption that electrons and holes have the same relaxation time. At 900 K they hold only for a perfect crystal, since a real one's defects can outnumber so few carriers. At 300 and 600 K the gap is too wide for the sums to give them.", "The highest power factor is sought among the dopings of 10¹⁷ to 10²¹ per cm³ that give the coefficient the carriers' own sign, and leave the Fermi level within 0.5 eV of the gap. At 300 K its coefficient is under 100 μV/K in size, so the carriers' own conduction of heat would leave a poor thermoelectric."]}, "run_times": {"this_property": ["r²SCAN single point, 2 runs (8 atoms): 11 s (48 k-points) and 19 s (200 k-points) on 4 vCPUs.", "r²SCAN single point with band energies, 2 runs (8 atoms, 120 k-points): 8 s (bands at 5 k-points) and 81 s (bands at 194 k-points) on 4 vCPUs.", "r²SCAN+SOC single point with band energies, 8 runs (8 atoms, 96 k-points): from 14 s (bands at 16 k-points) to 67 s (bands at 40 k-points) on 16 vCPUs, summing to 4.8 min.", "Gaussian-process model of a hybrid's correction to the bands, 3 runs: 2 s each on 4 vCPUs (Intel Xeon), summing to 6 s.", "HSE06+SOC single point with band energies, 2 runs (8 atoms, 16 k-points, light settings): 2.8 min (bands at 13 k-points) and 2.8 min (bands at 18 k-points) on 16 vCPUs (AMD EPYC).", "BoltzTraP2, band interpolation and Boltzmann transport (8 atoms, 8 bands, 356 irreducible k-points): 19 s on 4 vCPUs (Intel Xeon).", "BoltzTraP2, band interpolation and search for valleys (8 atoms, 8 bands, 356 irreducible k-points): 19 s on 4 vCPUs (Intel Xeon).", "Together these used 2.9 vCPU-hours."]}}